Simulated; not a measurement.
{"formula": "BaCu2Si", "space_group": "R3m", "property": "relaxed structure and formation energy", "method": {"name": "r²SCAN", "program": "dft", "known_error": "On alloys and other crystals with few anions or none in our tests, it missed measured formation enthalpies by 0.05 eV per atom and volumes by 1.5% on average. Its competing phases and elements may have used any of our builds. Put on one zero, their energies agreed within 0.13 meV per atom in nine of ten, but about one magnetic run in fifty ended in another state."}, "notes": ["A learned potential took the relaxation's first steps, and DFT finished it. No distortion of lower symmetry was looked for, except any that an order of spins or orbitals brings, so the crystal may be unstable against one.", "The hull is built from a list of measured and predicted phases of these elements, in the same method. Most of those were relaxed by a learned potential and then loosely by DFT, which in a few left the potential's cell as it was.", "In our tests the cohesive energies of 22 transition metals missed by 0.4 eV per atom on average, and a compound carries its elements' errors in proportion.", "The states at the Fermi level are averaged over about 0.1 eV.", "A label such as Cu1 counts that element's sites, in the structure's order.", "The formation energy is relative to bcc Ba, fcc Cu and diamond Si."], "structure": {"cell": {"a": 4.15, "c": 17.397}, "sites": [["Ba", "3a", 0, 0, 0], ["Cu", "3a", 0, 0, 0.1821], ["Cu", "3a", 0, 0, 0.4971], ["Si", "3a", 0, 0, 0.809]], "relaxed_in": "r²SCAN", "before_relaxation": {"source": "a calculated one from the Alexandria database", "space_group": "R3m", "cell": {"a": 4.198, "c": 17.397}, "sites": [["Ba", "3a", 0, 0, 0], ["Cu", "3a", 0, 0, 0.1829], ["Cu", "3a", 0, 0, 0.4965], ["Si", "3a", 0, 0, 0.8088]]}}, "values": {"formation_energy_eV_per_atom": -0.256, "energy_above_hull_meV_per_atom": 39, "cohesive_energy_eV_per_atom": 3.88, "band_gap_eV": 0.0, "states_at_fermi_level_per_eV_per_atom": 0.46, "unenhanced_sommerfeld_coefficient_mJ_per_K2_per_mol_of_atoms": 1.08, "density_g_per_cm3": 5.62, "volume_Å3_per_atom": 21.62, "magnetic_order": "none", "dimensions_of_bonding": 3, "is_polar": true, "nearest_neighbours_Å": {"Cu–Cu": 2.42, "Cu–Si": 2.42, "Ba–Cu": 3.17}, "neighbours": {"Ba": "10 Cu (1 at 3.17 and 9 at 3.56 to 3.80 Å) and 4 Si (1 at 3.32 and 3 at 3.44 Å)", "Cu1": "3 Cu at 2.42 Å, 3 Si at 2.49 Å and 4 Ba (1 at 3.17 and 3 at 3.56 Å)", "Cu2": "3 Cu at 2.42 Å, 3 Si at 2.42 Å and 6 Ba (3 at 3.72 and 3 at 3.80 Å)", "Si": "6 Cu (3 at 2.42 and 3 at 2.49 Å) and 4 Ba (1 at 3.32 and 3 at 3.44 Å)"}, "lowest_mixture_of_other_formulas": [{"formula": "Cu", "share_of_atoms": 0.438}, {"formula": "Ba2CuSi3", "space_group": "Fddd", "share_of_atoms": 0.375, "formation_energy_eV_per_atom": -0.499, "structure_is_by_analogy": true}, {"formula": "Ba2Si", "space_group": "Pnma", "share_of_atoms": 0.188, "formation_energy_eV_per_atom": -0.448, "structure_is_from": "the Materials Project"}], "energy_above_that_mixture_meV_per_atom": 15}, "notes_on_the_results": {"notes": ["The crystal lies 39 meV per atom above another structure of this formula, one from Alexandria in space group P6_3/mmc. That structure has a formation energy of −0.295 eV per atom and 21.2 Å³ per atom, and is listed with 8 atoms in its primitive cell. On its own mesh of k-points, that structure's gap is zero in r²SCAN.", "No lower state came from starting with parallel spins. The first, coarse run had moments, which died in the relaxation."]}, "run_times": {"relaxation_and_ground_state": ["The learned potential PET-MAD, first guess at the structure, which DFT may not use (4 atoms): 16 s on 4 vCPUs (AMD EPYC).", "r²SCAN single point, 4 runs (4 atoms): from 8 s (392 k-points, light settings) to 18 s (392 k-points, spin-polarised, light settings) on 4 vCPUs (Intel Xeon), summing to 53 s.", "r²SCAN relaxation, 2 runs (4 atoms, 500 k-points, spin-polarised, 5 steps): 34 to 38 s each on 4 vCPUs (Intel Xeon).", "r²SCAN relaxation (4 atoms, 2,560 k-points, 5 steps): 20 s on 16 vCPUs (Intel Xeon).", "r²SCAN single point with band energies (4 atoms, 675 k-points, bands at 264 k-points): 20 s on 4 vCPUs (Intel Xeon).", "Together these used 16 vCPU-minutes."]}}